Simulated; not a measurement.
{"material": "amorphous Si₈₂Zr₁₈ oxide", "family": "silicate glasses and oxynitrides", "design": {"base": "Si", "second": "Zr", "second_percent": 18, "third": null, "third_percent": 0, "fourth": null, "fourth_percent": 0, "nitrogen": 0}, "nominal_atomic_percent": {"O": 66.67, "Si": 27.33, "Zr": 6.0}, "method": "One cell of this glass, which learned potentials quenched from the melt and DFT then relaxed. One cell's values scatter about the glass's. Springs kept the hot anions from pairing. So fast a quench leaves more disorder than a real glass has, and the composition may really crystallise or unmix. VASP then calculated the cells in r²SCAN+rVV10 at one k-point, without spin. A cell counts as relaxed if no force is over 0.15 eV/Å. A learned potential proposes how the ions follow a strain or a field, and directions in which it slides are pinned. That can leave one cell's modulus a fifth too high. The moduli are Voigt's averages, an upper bound. Neighbours are counted within 1.32 times the cation's usual distance to its three nearest anions, and their means are over the cations. The mean bond length averages each kind of bond's median. The formation energy is from the elements' crystals and molecules, whose runs had their own cutoff and k-meshes, with no correction. The electrons' responses are plain r²SCAN's. The spectrum is of independent electrons on a finer mesh, with the empty bands raised by HSE06's shift. Tauc's line is fitted where α is 30,000 to 200,000 per cm, and no gap is given where it ends well below the cells' lowest transitions. The index is at 633 nm, from ε∞ in a finite field, with that spectrum's dispersion.", "check_against_measurements": {"summary": "Against measurements on dense films and bulk glasses of oxides and oxynitrides, this method's mean error, and its root-mean-square error in a change, were: density 1% low and 5% (45 cases); Young's modulus 18% low and 21% (29 cases); index 1% high and 3% (34 cases); dielectric constant κ 3% low and 37% (76 cases); Tauc gap 13% low and 23% (31 cases, and 1 with no value). Over amorphous materials of all sorts, they were 1% high and 2% for 50 bond lengths, and 1% high and 13% for 53 coordination numbers. No formation energy or thermal conductivity was compared.", "properties": {"density": {"bar": "met", "least_change_taken_as_resolved": "12%"}, "Young's modulus": {"bar": "missed, with an error in a change of 21% (23% among films), against a bar of 11% and 64% for predicting no change", "least_change_taken_as_resolved": "26%"}, "refractive index": {"bar": "missed, with an error in a change of 4.1% among films, against a bar of 3.5% and 19% for predicting no change", "least_change_taken_as_resolved": "7%"}, "dielectric constant κ": {"bar": "missed, with an error in a change of 37% (45% among films), against a bar of 15% and 90% for predicting no change", "least_change_taken_as_resolved": "57%"}, "Tauc gap": {"bar": "missed, with an error in a change of 23%, against a bar of 9% and 39% for predicting no change", "least_change_taken_as_resolved": "26%"}, "mean bond length": {"bar": "missed, with an error in a change of 2.7% among films, against a bar of 2% and 22% for predicting no change", "least_change_taken_as_resolved": "4%"}, "mean coordination number": {"bar": "missed, with an error in a change of 13% (15% among films), against a bar of 10% and 69% for predicting no change", "least_change_taken_as_resolved": "17%"}}}, "atoms_in_the_cell": {"O": 68, "Si": 28, "Zr": 6}, "density_g_per_cm3": 2.83, "youngs_modulus_gpa": 86.372, "mean_coordination": 4.265, "mean_bond_length_angstrom": 1.718, "formation_energy_ev_per_atom": -3.07, "bulk_modulus_gpa": 61.367, "shear_modulus_gpa": 34.128, "failures": [], "structure_from_the_learned_potential": {"cubic_cell_side_angstrom": 11.238, "positions_angstrom": {"O": [[2.459, 6.125, 3.932], [8.144, 2.914, 10.74], [11.045, 2.857, 7.943], [11.14, 6.698, 10.074], [6.709, 7.721, 3.012], [7.621, 10.838, 7.575], [0.188, 7.742, 3.664], [6.513, 1.992, 8.945], [10.077, 1.442, 3.842], [2.706, 10.29, 9.491], [0.394, 5.281, 6.989], [10.044, 0.725, 6.725], [8.799, 5.52, 10.477], [5.913, 8.47, 8.105], [7.565, 2.607, 3.773], [3.42, 10.917, 0.706], [2.405, 9.627, 4.431], [10.361, 10.038, 2.737], [4.241, 10.453, 6.628], [1.282, 7.605, 6.035], [6.905, 7.051, 5.514], [4.06, 7.649, 5.396], [4.009, 2.35, 9.818], [0.514, 0.389, 8.743], [4.201, 0.583, 4.435], [8.108, 0.297, 4.993], [0.43, 2.963, 2.033], [9.2, 3.912, 2.314], [5.364, 10.236, 2.44], [0.512, 9.004, 9.21], [4.471, 1.643, 7.207], [6.63, 9.466, 4.99], [9.43, 4.142, 6.231], [5.18, 9.364, 10.817], [2.537, 2.162, 0.776], [11.198, 9.807, 5.159], [4.972, 0.032, 9.403], [4.955, 5.351, 4.631], [1.678, 9.895, 7.087], [7.84, 2.141, 6.741], [6.763, 4.505, 6.296], [6.642, 4.168, 1.703], [0.074, 5.187, 3.322], [9.457, 7.476, 0.744], [9.253, 1.286, 9.099], [10.838, 5.092, 0.762], [5.376, 6.42, 0.899], [0.304, 0.584, 0.954], [7.442, 0.245, 10.597], [0.47, 3.068, 5.431], [7.44, 9.308, 0.989], [3.51, 8.502, 1.942], [4.262, 4.046, 0.602], [7.536, 5.198, 3.891], [1.756, 0.94, 3.063], [2.93, 5.544, 6.404], [1.473, 6.78, 1.694], [9.955, 9.959, 0.194], [8.102, 4.166, 8.452], [8.254, 8.7, 9.875], [2.191, 0.975, 5.978], [6.315, 4.749, 10.378], [1.162, 9.399, 1.347], [1.943, 6.857, 8.455], [8.986, 8.413, 4.334], [5.26, 1.615, 0.849], [8.05, 0.587, 2.333], [2.297, 7.834, 10.794]], "Si": [[1.057, 6.455, 3.217], [1.626, 6.316, 6.977], [2.147, 8.124, 1.136], [1.286, 1.672, 1.645], [4.028, 2.491, 0.223], [10.742, 4.259, 2.126], [4.954, 1.562, 8.756], [8.774, 8.847, 0.156], [8.022, 3.726, 6.917], [7.845, 1.614, 9.824], [7.827, 4.353, 10.015], [3.782, 0.648, 6.031], [7.383, 8.197, 4.38], [3.612, 6.153, 5.058], [8.342, 0.619, 6.547], [7.707, 3.957, 2.888], [1.437, 9.186, 5.664], [8.486, 1.253, 3.734], [1.358, 10.248, 8.62], [3.952, 10.447, 10.509], [1.162, 7.587, 9.654], [10.573, 1.328, 8.187], [10.437, 8.975, 3.946], [5.646, 4.87, 0.621], [6.509, 5.519, 5.081], [10.976, 3.857, 6.634], [11.064, 10.317, 1.294], [10.065, 6.206, 11.154]], "Zr": [[5.295, 8.866, 6.295], [0.552, 1.218, 4.846], [3.42, 10.646, 2.957], [6.787, 9.805, 9.163], [5.578, 8.273, 1.495], [6.55, 0.113, 1.248]]}}, "structure_relaxed_by_dft": {"cubic_cell_side_angstrom": 11.242, "positions_angstrom": {"O": [[2.46, 6.143, 3.928], [8.158, 2.911, 10.746], [11.039, 2.856, 7.934], [11.144, 6.71, 10.099], [6.7, 7.719, 3.019], [7.62, 10.835, 7.572], [0.182, 7.751, 3.668], [6.523, 1.986, 8.954], [10.084, 1.443, 3.84], [2.717, 10.302, 9.488], [0.389, 5.279, 6.97], [10.047, 0.715, 6.728], [8.799, 5.523, 10.487], [5.901, 8.469, 8.12], [7.559, 2.6, 3.765], [3.432, 10.926, 0.706], [2.405, 9.638, 4.435], [10.376, 10.052, 2.74], [4.23, 10.463, 6.644], [1.278, 7.612, 6.038], [6.912, 7.06, 5.517], [4.055, 7.667, 5.396], [4.015, 2.35, 9.828], [0.524, 0.397, 8.747], [4.212, 0.589, 4.441], [8.117, 0.295, 4.984], [0.441, 2.965, 2.049], [9.21, 3.901, 2.328], [5.371, 10.238, 2.442], [0.517, 9.011, 9.222], [4.478, 1.651, 7.213], [6.618, 9.482, 4.989], [9.427, 4.136, 6.218], [5.194, 9.375, 10.826], [2.544, 2.158, 0.787], [11.202, 9.82, 5.165], [4.979, 0.031, 9.406], [4.958, 5.367, 4.629], [1.674, 9.905, 7.092], [7.842, 2.137, 6.744], [6.763, 4.509, 6.298], [6.658, 4.18, 1.695], [0.077, 5.19, 3.333], [9.449, 7.474, 0.76], [9.262, 1.281, 9.107], [10.838, 5.093, 0.776], [5.389, 6.429, 0.88], [0.298, 0.593, 0.952], [7.447, 0.236, 10.603], [0.465, 3.053, 5.422], [7.439, 9.306, 0.994], [3.508, 8.506, 1.94], [4.264, 4.05, 0.617], [7.54, 5.197, 3.894], [1.757, 0.921, 3.062], [2.929, 5.553, 6.4], [1.464, 6.79, 1.692], [9.953, 9.96, 0.195], [8.113, 4.156, 8.453], [8.26, 8.693, 9.879], [2.191, 0.974, 5.983], [6.318, 4.734, 10.375], [1.157, 9.406, 1.327], [1.931, 6.851, 8.457], [8.981, 8.435, 4.335], [5.269, 1.624, 0.851], [8.07, 0.584, 2.316], [2.308, 7.839, 10.793]], "Si": [[1.053, 6.464, 3.218], [1.618, 6.316, 6.975], [2.147, 8.131, 1.132], [1.289, 1.67, 1.653], [4.029, 2.496, 0.228], [10.751, 4.256, 2.139], [4.961, 1.565, 8.763], [8.773, 8.845, 0.16], [8.022, 3.724, 6.914], [7.854, 1.607, 9.835], [7.837, 4.349, 10.015], [3.786, 0.657, 6.038], [7.379, 8.21, 4.381], [3.612, 6.165, 5.056], [8.344, 0.614, 6.543], [7.712, 3.958, 2.888], [1.439, 9.193, 5.669], [8.492, 1.25, 3.723], [1.362, 10.255, 8.627], [3.96, 10.453, 10.512], [1.163, 7.588, 9.661], [10.578, 1.326, 8.19], [10.437, 8.987, 3.951], [5.652, 4.872, 0.614], [6.514, 5.526, 5.082], [10.975, 3.852, 6.62], [11.066, 10.327, 1.289], [10.065, 6.206, 11.17]], "Zr": [[5.293, 8.88, 6.304], [0.546, 1.194, 4.857], [3.431, 10.658, 2.972], [6.793, 9.8, 9.168], [5.579, 8.276, 1.495], [6.55, 0.114, 1.247]]}}, "run_times": ["melt and quench on the learned potential PET-MAD-S 1.6, 4 runs (99 atoms): 9,309 to 10,165 s each on 4 vCPUs (AMD EPYC).", "r²SCAN+rVV10 relaxation in VASP, 6 runs (99 to 102 atoms): 240 to 443 s each on 16 vCPUs (AMD EPYC, Intel Xeon).", "r²SCAN response to a field in VASP, 4 runs (99 atoms): 1,255 to 1,680 s each on 16 vCPUs (AMD EPYC, Intel Xeon).", "r²SCAN response to a field in VASP (again, by damped steps, as the Born charges had missed their sum rule), 3 runs (99 atoms): 1,041 to 1,301 s each on 16 vCPUs (Intel Xeon).", "r²SCAN+rVV10 force constants in VASP, 4 runs (99 atoms): 259 to 692 s each on 16 vCPUs (AMD EPYC, Intel Xeon).", "r²SCAN+rVV10 elastic constants in VASP, 6 runs (99 to 102 atoms): 603 to 1,055 s each on 16 vCPUs (AMD EPYC, Intel Xeon).", "HSE06 levels in VASP, 4 runs (99 atoms): 132 to 212 s each on 16 vCPUs (AMD EPYC, Intel Xeon).", "r²SCAN optical spectrum in VASP, 4 runs (99 atoms): 430 to 635 s each on 16 vCPUs (Intel Xeon).", "melt and quench on the learned potential PET-MAD-S 1.6 (with VASP's single points, to correct its pressure), 2 runs (99 to 102 atoms): 5,628 to 7,734 s each on 4 vCPUs (AMD EPYC)."]}